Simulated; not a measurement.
{"formula": "Rb4I2BrCl", "space_group": "P2/m", "property": "refractive index and optical absorption", "method": {"name": "r²SCAN+rVV10 by independent particles, moved to HSE06's gap, without excitons, local fields, phonons or spin–orbit coupling", "program": "dft", "known_error": "In our tests on 54 crystals with direct gaps over 1.2 eV, it missed the refractive index measured below the gap by 3% on average, while Abbe numbers were about a quarter too high, and absorption near the edge was often only half the measured."}, "notes": ["If p, d or f levels of I form a band edge, spin–orbit coupling mixes them, which can shrink the spread between polarisations.", "The onsets rest on HSE06's gap, which is too narrow in such halides, and leave out excitons, which lower a real edge and so take back part of that error. In our tests on five, that gap lay from 1.5 eV under the measured edge of absorption to 0.3 above it.", "The remaining notes are on the crystal's structure and ground state.", "The gap of a halide in r²SCAN+rVV10 is typically 25 to 35% too narrow, by our tests.", "With spin–orbit coupling a gap in r²SCAN+rVV10 is usually too narrow, so it needn't be nearer the real one than the gap without."], "caution": "Some of these results are doubtful; see the notes after them.", "values": {"refractive_index_at_long_wavelengths": 1.65, "electronic_permittivity": 2.72, "refractive_index_at_589_nm": 1.68, "birefringence_at_long_wavelengths": 0.005, "birefringence_at_589_nm": 0.006, "abbe_number": 32, "onset_of_direct_absorption_at_1_per_μm_eV": 4.92, "onset_above_band_gap_eV": 0.07, "onset_of_direct_absorption_at_10_per_μm_eV": 6.02, "direct_absorption_at_589_nm_per_μm": 0, "efficiency_of_an_ideal_solar_cell_0.5_μm_thick_by_direct_absorption_percent": 0.0}, "structure": {"cell": {"a": 8.558, "b": 4.94, "c": 8.588, "beta": 109.39}, "sites": [["Rb", "2m", 0.2483, 0, 0.7277], ["Rb", "2n", 0.264, 0.5, 0.2756], ["I", "1a", 0, 0, 0], ["I", "1e", 0.5, 0.5, 0], ["Br", "1f", 0, 0.5, 0.5], ["Cl", "1g", 0.5, 0, 0.5]], "relaxed_in": "r²SCAN+rVV10", "starting_structure": "a calculated one from the Alexandria database"}, "ground_state": {"method": "r²SCAN+rVV10", "program": "dft", "energy_above_hull_meV_per_atom": 13, "magnetic_order": "none"}, "notes_on_the_results": {"notes": ["Every transition is moved up by 0.56 eV, which makes the least direct gap 4.85 eV, as in HSE06. That is also its band gap.", "The transition across r²SCAN+rVV10's least direct gap, at Γ, is allowed: its Kane energy 2|p|²/m is 2.57 eV, as a mean over polarisations. That is summed over the 2 transitions within about 0.03 eV of the lowest.", "Some polarisation reaches 1 per μm at 4.88 eV, and at 5.20 eV all of them do, a spread of 0.32 eV. The first polarisation lies along b and the last perpendicular to the ab plane, 90° apart.", "Up to 12 eV, the mean ε₂, smoothed by 0.1 eV, has peaks of 3.7 at 7.4 eV and 4.8 at 9.3 eV.", "Spin–orbit coupling, which is left out, narrows the least direct gap by 0.32 eV, and may move the onsets by as much."]}, "run_times": {"this_property": ["HSE06 single point (8 atoms, 16 k-points): 19 s on 16 vCPUs (Intel Xeon).", "r²SCAN+rVV10 single point with independent-particle optics (8 atoms, 54 k-points, 99 bands, k·p interpolation between the k-points): 28 s on 4 vCPUs (AMD EPYC).", "r²SCAN+rVV10 single point with independent-particle optics (8 atoms, 54 k-points, 1 k-point for the optics, 26 empty bands): 16 s on 4 vCPUs (AMD EPYC).", "Together these used 8.0 vCPU-minutes."]}}